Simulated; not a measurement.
{"formula": "KTl2OsBr8", "space_group": "P2/m", "property": "refractive index and optical absorption", "method": {"name": "r²SCAN+rVV10 by independent particles, moved to HSE06's gap, without excitons, local fields, phonons or spin–orbit coupling", "program": "dft", "known_error": "Our tests don't cover a spectrum that fails its checks."}, "notes": ["The remaining notes are on the crystal's structure and ground state.", "Without a U, the gap in r²SCAN+rVV10 of a compound with moments on an open d shell can be several times too narrow.", "The magnetic orders were compared without spin–orbit coupling, which is strong on Os, and can change which is lowest.", "r²SCAN+rVV10 can choose the wrong magnetic order, or give one to a crystal that really has none."], "caution": "Some of these results are doubtful; see the notes after them.", "values": {"refractive_index_at_589_nm": null, "onset_of_direct_absorption_at_1_per_μm_eV": null}, "structure": {"cell": {"a": 6.122, "b": 9.259, "c": 7.519, "beta": 112.85}, "sites": [["K", "1a", 0, 0, 0], ["Tl", "2k", 0, 0.2408, 0.5], ["Os", "1b", 0, 0.5, 0], ["Br", "2m", 0.3213, 0, 0.7258], ["Br", "2n", 0.2356, 0.5, 0.7998], ["Br", "4o", 0.2608, 0.3105, 0.2109]], "relaxed_in": "r²SCAN+rVV10", "starting_structure": "a calculated one from the Alexandria database"}, "ground_state": {"method": "r²SCAN+rVV10", "program": "dft", "energy_above_hull_meV_per_atom": 76, "magnetic_order": "antiferromagnetic"}, "notes_on_the_results": {"notes": ["The unshifted direct gap is under 0.15 eV. The dipoles grow as one over that gap, and a shift doesn't shrink them, so the absorption near the edge can be far too high. So none of the figures in these notes is given as a value.", "Optical spectrum by independent particles, in the DFT code with r²SCAN+rVV10, without excitons, local fields, phonons or spin–orbit coupling. Every transition is moved up by 0.21 eV, which makes the least direct gap 0.35 eV, as in HSE06. The band gap in HSE06 is 0.32 eV, and without phonons nothing is absorbed between the two.", "The transition across r²SCAN+rVV10's least direct gap is weak: its Kane energy 2|p|²/m is 0.08 eV, as a mean over polarisations. No transition at that point up to 3.0 eV higher has a mean Kane energy of 1 eV.", "Averaged over polarisations, absorption reaches 1 per μm (10⁴ cm⁻¹) at 0.40 eV, which is 0.08 eV above the band gap of 0.32 eV, and 10 per μm at 0.56 eV. At 589 nm (2.10 eV) it is 12 per μm.", "Some polarisation reaches 1 per μm at 0.35 eV, and at 0.50 eV all of them do, a spread of 0.15 eV. The first polarisation lies along b and the last at 39° from a, 90° apart.", "Up to 7 eV, the mean ε₂, smoothed by 0.1 eV, has peaks of 28 at 0.7 eV, 2.8 at 2.3 eV, 2.7 at 4.6 eV and 7.2 at 6.1 eV.", "With the ions held, the mean permittivity is 15.61 in the static limit, for a long-wave index of 3.95 and a birefringence of 1.810. At 589 nm the mean refractive index is 2.13 (1.73 at 14° from c, 2.08 along b and 2.50 at 37° from a), with a birefringence of 0.770. That photon's energy lies above the direct gap, so the index there is the real part of a complex one, and can change fast with the wavelength. The mean index doesn't rise from 656 nm to 486, where it is 2.08 and 1.83, so it has no Abbe number.", "Sunlight (AM1.5G) offers 68.7 mA/cm² above the band gap of 0.32 eV, of which a film 500 nm thick on a mirror, with no reflection at its front, absorbs 67.2. With only the radiative loss of a perfect absorber with that gap, the film's efficiency would be 5.9%.", "The shift exceeds the gap that it corrects, so the strength of the absorption near the edge is uncertain. In a magnet one shift for all transitions is crude, and those within an ion's own shell, which colour many such crystals, are missing. With Tl, spin–orbit coupling could lower the edge by anything from almost nothing to about 1.2 eV, and no value from this spectrum is corrected for that. If p, d or f levels of Tl and Os form a band edge, spin–orbit coupling mixes them, which can brighten a weak or forbidden transition, though not one that parity forbids, and can shrink the spread between polarisations.", "The remaining notes are on the crystal's structure and ground state.", "The crystal's strongest bonds, judged by their lengths, formed layers before its relaxation, and now form a three-dimensional network."]}, "run_times": {"this_property": ["HSE06 single point with band energies, 4 runs (24 atoms, 12 k-points, bands at 5 k-points, spin-polarised): 1.7 to 2.5 min each on 32 vCPUs (Intel Xeon), summing to 8.2 min.", "PBEsol+U single point, 6 runs (24 atoms, 4 k-points, spin-polarised): 11 to 30 s each on 4 vCPUs (Intel Xeon), summing to 2.2 min.", "PBEsol+U search for the lowest filling of the orbitals (24 atoms, 4 k-points, spin-polarised, light settings): 2.2 min on 4 vCPUs (Intel Xeon).", "r²SCAN+rVV10 single point with independent-particle optics (24 atoms, 144 k-points, 252 bands, k·p interpolation between the k-points, spin-polarised): 6.2 min on 16 vCPUs (Intel Xeon).", "r²SCAN+rVV10 single point with independent-particle optics (24 atoms, 144 k-points, 1 k-point for the optics, 42 empty bands, spin-polarised): 2.1 min on 16 vCPUs (AMD EPYC).", "Together these used 6.9 vCPU-hours."]}}